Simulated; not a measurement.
{"formula": "PtSnO4", "space_group": "P2/m", "property": "band gap", "method": {"name": "HSE06, without phonons or spin–orbit coupling, but for the values that name the coupling", "program": "dft", "known_error": "We have no test on such crystals, and in our tests on nine compounds of Pd, Pt or Ir without moments, none an oxide, fluoride or chloride, HSE06 missed the measured gap by 0.3 eV on average, either way."}, "notes": ["The change that spin–orbit coupling makes to the gap is from HSE06 made self-consistent with it.", "Coordinates of k are in the reciprocal axes of the conventional cell."], "values": {"band_gap_eV": 1.54, "gap_type": "direct", "valence_top_at": "zone-boundary point k = (0.5, 0, −0.5)", "conduction_bottom_at": "zone-boundary point k = (0.5, 0, −0.5)", "least_direct_gap_eV": 1.54, "band_gap_with_spin_orbit_eV": 1.71, "least_direct_gap_with_spin_orbit_eV": 1.71}, "structure": {"cell": {"a": 4.622, "b": 3.197, "c": 4.666, "beta": 90.5}, "sites": [["Pt", "1a", 0, 0, 0], ["Sn", "1h", 0.5, 0.5, 0.5], ["O", "2m", 0.2951, 0, 0.3141], ["O", "2n", 0.1977, 0.5, 0.8252]], "relaxed_in": "r²SCAN", "starting_structure": "a calculated one from the Open Quantum Materials Database"}, "ground_state": {"method": "r²SCAN", "program": "dft", "energy_above_hull_meV_per_atom": 27, "band_gap_eV": 0.38, "band_gap_with_spin_orbit_eV": 0.52, "magnetic_order": "none"}, "run_times": {"this_property": ["HSE06 single point with band energies, 2 runs (6 atoms, bands at 2 k-points): 5 s (54 k-points) and 12 s (216 k-points) on 16 vCPUs (Intel Xeon).", "HSE06+SOC single point with band energies (6 atoms, 54 k-points, bands at 2 k-points): 28 s on 16 vCPUs (Intel Xeon).", "Together these used 12 vCPU-minutes."]}}